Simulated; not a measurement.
{"formula": "Tm3Ru2Ge3", "space_group": "Cmcm", "property": "electric field gradients and quadrupole couplings", "method": {"name": "r²SCAN", "program": "our DFT code", "known_error": "In our tests on 74 crystals, 83 quadrupole couplings of various elements lay typically 10% from the measured ones, and within 25% four times in five, though small ones can be far off."}, "notes": ["The gradients are for atoms at rest. Vzz is the tensor's principal value of largest size. A coupling is the size of eQVzz/h, for the isotope's tabulated quadrupole moment Q (Stone, IAEA, INDC(NDS)-0833, 2021). A site's number counts its element's sites in the structure's order.", "In our tests on five metals of lanthanides with 4f in the core, each relaxed in both codes, our DFT code's and VASP's gradients at atoms other than the lanthanide and Pt differed by up to a quarter, and small ones and their asymmetries by more.", "Any hyperfine field from the 4f moments of Tm is left out.", "The remaining notes are on the crystal's structure and ground state.", "Tm is calculated as trivalent, with its 4f electrons held in the core, so their moment and levels are left out. Its PAW file is pslibrary's, regenerated with an added f projector that was set by agreement with VASP."], "caution": "Some of these results are doubtful; see the notes after them.", "structure": {"cell": {"a": 4.213, "b": 10.652, "c": 13.734}, "sites": [["Tm", "4c", 0, 0.148, 0.25], ["Tm", "8f", 0, 0.4214, 0.1125], ["Ru", "8f", 0, 0.2871, 0.5827], ["Ge", "4c", 0, 0.8384, 0.25], ["Ge", "8f", 0, 0.1152, 0.0407]], "relaxed_in": "r²SCAN", "starting_structure": "a calculated one from the Materials Project"}, "values": {"sites": {"Tm1": {"Vzz_1e21_V_per_m2": null}, "Tm2": {"Vzz_1e21_V_per_m2": null}, "Ru": {"Vzz_1e21_V_per_m2": -6.08, "asymmetry": 0.55, "isotope": "101Ru", "quadrupole_coupling_size_MHz": 67.6, "highest_NQR_line_MHz": 19.3}, "Ge1": {"Vzz_1e21_V_per_m2": -3.25, "asymmetry": 0.68, "Vzz_axis": "along a", "isotope": "73Ge", "quadrupole_coupling_size_MHz": 15.4, "highest_NQR_line_MHz": 2.47}, "Ge2": {"Vzz_1e21_V_per_m2": -7.97, "asymmetry": 0.86, "Vzz_axis": "along a", "isotope": "73Ge", "quadrupole_coupling_size_MHz": 37.8, "highest_NQR_line_MHz": 5.9}}}, "ground_state": {"method": "r²SCAN", "program": "our DFT code", "energy_above_hull_meV_per_atom": 0, "magnetic_order_without_4f_moments": "none"}, "notes_on_the_results": {"notes": ["In 10²¹ V/m², Vzz comes out as +13.7 (asymmetry 0.91) at Tm1 and −9.1 (asymmetry 0.58) at Tm2. That isn't given as a value, since the 4f electrons are frozen as a round shell, which leaves out their own gradient.", "By Löwdin's projections, Ge1's p orbital along the axis of Vzz holds 1.11 electrons, and the two across it 1.07 each on average; Ge2's p orbital along the axis of Vzz holds 1.04 electrons, and the two across it 0.96 each on average. These counts move charge from anions to cations, so they compare only between sites with like neighbours, and to about 0.03 electron. In our tests an imbalance of under 0.2 electron followed the gradient poorly.", "At Ru, a coarser mesh of k-points may change the gradient by up to a quarter, or by 0.04 × 10²¹ V/m² where it is small.", "Where the asymmetry is near 1, Vzz's sign and axis say little."]}, "run_times": {"this_property": ["Our DFT code, r²SCAN single point with electric field gradients, 2 runs (16 atoms): 18 s (288 k-points) and 28 s (648 k-points) on 16 vCPUs (AMD EPYC).", "Our DFT code, r²SCAN single point (16 atoms, 288 k-points): 25 s on 16 vCPUs (AMD EPYC).", "Together these used 19 vCPU-minutes."]}}